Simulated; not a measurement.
{"formula": "Y6Pt13Al4", "space_group": "Im-3m", "property": "surface energy and work function", "of": {"face": "(1 1 0)", "termination": "half a plane of Al, with Pt at 0.95 Å beneath it as cut"}, "method": {"name": "r²SCAN on a slab", "program": "dft", "known_error": "In our r²SCAN tests, work functions were 0.2 eV too low on average and up to 0.7 (37 faces of 16 crystals), and five elements' mean surface energies within 21% of measurement; compounds' are untested."}, "notes": ["The surface stress is rough: in our test on one face of a metal, it went from 0.8 to 1.9 N/m with the mesh and the thickness.", "The cut leaves half of one plane on each side, and a face that ends in a whole plane can have very different values.", "The cut breaks 18.9 Y–Pt (3.05 to 3.06 Å), 9.4 Pt–Al (2.55 Å) and 6.3 Pt–Pt (2.75 Å) bonds per nm², for the two new faces together.", "The slab is bare and stoichiometric. A learned potential (PET-OMat) chose its cut and starting positions, from which r²SCAN relaxed it. A reconstruction may have been missed, and no other thickness was tried.", "The values leave out spin–orbit coupling."], "values": {"surface_energy_J_per_m2": 1.73, "work_function_eV": 4.11, "tensile_surface_stress_averaged_over_directions_N_per_m": 1.2, "outer_atoms_move_out_from_slab_middle_A": {"Al": -0.2}}, "structure": {"cell": {"a": 9.486}, "sites": [["Y", "12e", 0.3005, 0, 0], ["Pt", "2a", 0, 0, 0], ["Pt", "24h", 0, 0.3204, 0.3204], ["Al", "8c", 0.25, 0.25, 0.25]], "relaxed_in": "r²SCAN", "starting_structure": "a measured one from the Crystallography Open Database", "slab": {"atoms": 92, "thickness_A": 13.4, "surface_cell": {"a": 9.49, "b": 13.42, "gamma": 90.0}}}, "ground_state": {"method": "r²SCAN", "program": "dft", "energy_above_hull_meV_per_atom": 0, "magnetic_order": "none"}, "notes_on_the_results": {"notes": ["Another cut of this face gives 1.67 J/m², as the mean of its two sides.", "Another cut of this face gives 1.73 J/m², as the mean of its two sides."]}, "run_times": {"this_property": ["The learned potential PET-OMat, first guess at the structure, which DFT may not use (23 atoms): 12 s on 4 vCPUs (AMD EPYC).", "The learned potential PET-OMat, screening and relaxations of candidate slabs, 4 runs: from 66 s (at most 112 atoms, 1 face) to 2.6 min (at most 112 atoms, 5 faces) on 16 vCPUs, summing to 7.0 min.", "r²SCAN relaxation in a fixed cell, 5 runs (cell with vacuum): from 57 s (46 atoms, 25 k-points, 5 steps) to 2.2 min (69 atoms, 15 k-points, 5 steps) on 16 vCPUs (AMD EPYC), summing to 7.2 min.", "r²SCAN single point, 9 runs: from 46 s (23 atoms, 490 k-points) to 2.5 min (69 atoms, 35 k-points, cell with vacuum) on 16 vCPUs (AMD EPYC), summing to 14 min.", "Together these used 7.5 vCPU-hours.", "These runs were for 5 cuts of its faces together."]}}